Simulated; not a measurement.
{"formula": "AuSbSe", "space_group": "Pc", "property": "Mössbauer parameters", "of": {"nucleus": "197Au"}, "method": {"name": "r²SCAN+rVV10", "program": "dft", "known_error": "Those of linear gold(I) were 11 to 38% too small, and those of square-planar gold(III) up to 1.9 mm/s off, most of all where the measured one is near zero."}, "notes": ["Spin–orbit coupling is left out, which can move the gradients at and beside Au and Sb. In our tests it moved some heavy elements' by next to nothing, and Bi's in Bi₂Se₃ by over half.", "The line was fitted to shifts from −1.47 to +2.45 mm/s, so one outside that range may be further off.", "The remaining notes are on the crystal's structure and ground state.", "Without spin–orbit coupling, a narrow gap in r²SCAN+rVV10 of a compound of Sb, Te, Hg or Tl can be too wide as well as too narrow."], "caution": "The crystal's structure or ground state is in some doubt; see the notes after the results.", "values": {"sites": {"Au": {"isomer_shift_mm_per_s": null, "quadrupole_splitting_mm_per_s": 2.79, "Vzz_1e21_V_per_m2": 25.8, "asymmetry": 0.34, "Vzz_axis": "at 90° to its shortest bond (to Se)"}}}, "structure": {"cell": {"a": 4.513, "b": 6.054, "c": 6.16, "beta": 112.04}, "sites": [["Au", "2a", 0, 0.2484, 0], ["Sb", "2a", 0.2379, 0.1441, 0.6781], ["Se", "2a", 0.8192, 0.3596, 0.3332]], "relaxed_in": "r²SCAN+rVV10", "starting_structure": "a calculated one from the Alexandria database"}, "ground_state": {"method": "r²SCAN+rVV10", "program": "dft", "energy_above_hull_meV_per_atom": 47, "magnetic_order": "none"}, "notes_on_the_results": {"notes": ["The parameters are for atoms at rest. Velocities are for the γ ray of 77.3 keV. The splitting has the sign of eQVzz, for the ground level's tabulated quadrupole moment Q of +547 mb (Stone, IAEA, INDC(NDS)-0833, 2021).", "At Au the isomer shift comes out as +2.71 mm/s.", "By Löwdin's projections in the DFT code, Au's d orbitals hold 9.56 electrons, and dxy + dx²−y² − (dxz + dyz)/2 − dz² is −0.26, with z along the axis of Vzz. These counts move charge from anions to cations, so they compare only between sites with like neighbours, and to about 0.03 electron. A positive imbalance makes Vzz more positive, but uneven p orbitals, which aren't counted, often outweigh it.", "The isomer shift is against a source in Pt, from the density at the nucleus by a straight line that is fitted to the measured shifts of 12 sites. It misses those by nearly a fifth of their range, so the shift isn't given as a value.", "The remaining notes are on the crystal's structure and ground state.", "Another structure of this formula, one built by analogy with a form of AuSbTe, in space group C2/c, lies 46 meV per atom below the crystal."]}, "run_times": {"this_property": ["r²SCAN+rVV10 single point with electric field gradients (6 atoms, 240 k-points): 47 s on 4 vCPUs (Intel Xeon).", "r²SCAN+rVV10 single point (6 atoms, 240 k-points): 32 s on 4 vCPUs (AMD EPYC).", "Together these used 5.3 vCPU-minutes."]}}